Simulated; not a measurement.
{"material": "amorphous SiO₂/largely crystalline HfO₂ with an oxide layer of 75% Al and 25% Hg", "family": "dipole layers between amorphous silica and largely crystalline hafnia", "design": {"dopant": "Al", "codopant": "Hg", "share": 25}, "added_cations_1e14_per_cm2": {"Al": 5.44, "Hg": 1.81}, "method": "Learned potentials made this structure. NEP89 quenched the two films, and PET-MAD relaxed them, and then, with every mass set to 25 u, melted the middle of the stack at 5000 K, held it at 3200 K for 4.5 ps, cooled it to 1400 K in 9 ps and then to 100 K, and relaxed it. r²SCAN at 500 eV (PAW, Γ point, dipole correction) then relaxed it for up to 12 steps, towards 0.12 eV/Å. Atoms tagged 0 stayed where the potentials put them, and those tagged 2 moved as one body. The undoped stacks' and crystalline oxides' values were calculated beforehand in the DFT code, with the same PAW files. A threshold shift is the vacuum step of a blank, which is the same stack with a layer of HfO₂, less this stack's.", "check_against_measurements": "This method missed its check: for six elements, differences between mean shifts were 0.32 V off, where 0.25 was allowed and predicting no change gives 0.44. That supports a large change's direction, and not its size. The other quantities are unchecked. Measured with Al alone, in other stacks: +40 mV for each 10¹⁴/cm² (Suarez-Segovia et al., IEEE Electron Device Letters), and +0.12 V for 0.56 nm of its oxide (Zheng et al., IEEE Transactions on Electron Devices, 2022). No measured shift was compared for Hg.", "limits": "There is no silicon channel, gate metal or fixed charge, and the layer was put at the interface by hand. The potentials have no explicit long-range electrostatics. PET-MAD's energies favour large dipoles more than r²SCAN's do, so it probably exaggerates differences between layers. The slab's free faces can set its gap. The melt's height is fixed by an assumed volume for each oxide, which the added thickness mostly repeats.", "note": "This is one small glass. Its step scatters from glass to glass by 0.6 to 1.2 V, depending on the layer, so only the mean of many is a prediction. A state's shares are as the DFT code divides it among the atoms, and another division would give other shares.", "zero_of_the_shifts": "The blank only adds HfO₂ to HfO₂, which should shift nothing, yet its vacuum step lies 0.26 ± 0.05 V from that of the stack with no layer, for an unknown cause. So the zero of these shifts is unsure by about that much, and those from the blank were mostly more negative than the measured ones.", "threshold_shift_of_all_cells_V": {"mean": -0.363, "standard_error": 0.088, "cells": 101, "mean_from_the_stack_with_no_layer": -0.082}, "r2SCAN": {"vacuum_step_hafnia_less_silica_eV": -2.098, "slab_gap_eV": 3.831, "highest_filled_state_shares": {"Si": 0.02, "O": 0.87, "Hf": 0.0, "Al": 0.02, "Hg": 0.09}, "lowest_empty_state_shares": {"Si": 0.01, "O": 0.43, "Hf": 0.49, "Al": 0.02, "Hg": 0.05}, "threshold_shift_V": 0.624, "largest_force_left_eV_per_angstrom": 0.094, "dopants": {"Al": {"effective_coordination_number": 3.88, "oxygen_bond_angstrom": 1.757, "share_of_its_oxygens_on_Si": 0.16, "share_of_its_oxygens_on_Hf": 0.74}, "Hg": {"effective_coordination_number": 1.99, "oxygen_bond_angstrom": 1.985, "share_of_its_oxygens_on_Si": 0.5, "share_of_its_oxygens_on_Hf": 0.0}}, "Si_O_Si_bridges": 45, "oxygens_on_one_Si": 6, "O_O_bonds": 0}, "structure_from_the_learned_potentials": {"cell_angstrom": [10.5, 10.5, 28.0], "elements": "Si Si O O O O O Si O O Si O O O Si O O O Si O O Si Si O O O O Si O O O O Si O Si O Si O Si O O O O O Si O Si Si Si O O Si Si O O O O O O Si O O O O O Si O Si Si O Si O O O O Hf O Hf Hf Hf O O O O O O Hf Hf Hf O O O Hf Hf Hf O O O O O Hf O O O O Hf Hf O O Hf O Hf O O O Hf Hf O O O Hf Hf O O Hf O Hf Hf O Hf O Hf O O O O O O O O O O O O O Al Al O O O Al Hg Al O O O Al O Al O Hg O O", "tags": "0001110101000000110010010001101100011110110111111000000001011011000101102221221221121121121221121121222211112222121212121211112221221111111122221111111111111111111", "positions_angstrom": [[7.484, 8.54, 5.969], [7.099, 0.85, 5.958], [1.597, 6.34, 5.627], [3.887, 8.366, 12.535], [5.411, 4.634, 11.894], [8.876, 0.265, 11.272], [4.735, 9.194, 8.636], [3.547, 9.627, 11.547], [6.748, 2.186, 5.092], [7.624, 8.512, 10.534], [2.865, 2.581, 6.094], [6.34, 3.605, 7.202], [8.898, 7.745, 6.016], [1.711, 3.65, 5.658], [1.023, 4.974, 6.269], [5.766, 0.5, 6.858], [3.185, 3.511, 12.71], [7.911, 4.368, 11.691], [5.43, 6.338, 5.733], [4.28, 2.982, 5.454], [6.305, 2.35, 10.983], [6.027, 9.98, 8.108], [9.657, 0.68, 7.788], [2.624, 0.119, 12.434], [5.428, 6.012, 7.348], [2.886, 7.628, 7.584], [1.308, 4.886, 7.871], [3.822, 4.514, 11.629], [1.249, 6.52, 10.144], [9.919, 5.189, 6.077], [6.529, 0.412, 9.324], [9.98, 5.89, 11.874], [6.574, 5.019, 7.985], [10.076, 2.051, 8.583], [5.82, 3.424, 5.661], [1.622, 2.614, 9.886], [5.512, 1.07, 10.404], [5.016, 10.369, 11.389], [0.454, 7.111, 11.457], [6.456, 7.503, 5.303], [4.106, 1.551, 9.758], [10.054, 4.557, 9.452], [7.07, 8.876, 7.518], [10.19, 8.462, 10.992], [6.553, 3.959, 10.995], [6.516, 4.663, 9.532], [9.447, 4.359, 12.127], [2.975, 7.107, 13.026], [8.976, 9.406, 10.367], [3.097, 2.569, 7.694], [2.08, 8.963, 5.498], [1.762, 10.338, 6.328], [2.645, 7.499, 5.979], [8.332, 1.097, 6.978], [2.472, 10.2, 7.772], [7.482, 9.965, 5.158], [10.321, 6.966, 8.028], [2.826, 9.071, 10.144], [4.007, 6.961, 5.29], [0.5, 5.782, 8.937], [3.245, 5.971, 11.918], [2.395, 1.121, 5.574], [9.382, 9.96, 8.862], [3.644, 4.091, 10.052], [0.201, 0.15, 6.658], [9.241, 6.435, 6.906], [7.943, 5.784, 7.598], [0.065, 3.02, 9.79], [3.154, 8.936, 8.506], [1.406, 7.507, 12.714], [3.112, 2.735, 9.305], [5.884, 4.93, 5.005], [5.683, 4.18, 20.978], [5.686, 7.68, 20.972], [8.211, 0.686, 21.172], [0.434, 7.61, 18.832], [8.208, 7.684, 21.169], [4.427, 0.68, 22.555], [5.607, 0.817, 18.847], [9.676, 4.182, 22.567], [2.957, 7.677, 21.162], [3.128, 9.747, 15.335], [6.825, 9.348, 19.218], [0.436, 0.693, 20.974], [9.684, 0.256, 16.974], [0.721, 0.129, 14.432], [4.428, 4.178, 22.561], [8.43, 2.678, 16.853], [2.951, 9.243, 17.197], [5.717, 2.432, 22.935], [9.654, 5.733, 19.017], [0.432, 4.18, 20.984], [9.677, 7.683, 22.556], [8.28, 5.951, 17.654], [0.573, 4.145, 18.904], [3.277, 2.426, 22.99], [10.226, 2.516, 15.745], [9.431, 7.699, 17.374], [0.468, 9.434, 22.918], [6.343, 7.34, 14.17], [1.845, 9.43, 21.451], [0.434, 7.679, 20.974], [2.961, 0.683, 21.165], [3.278, 9.428, 22.976], [1.583, 5.969, 19.407], [0.305, 0.689, 18.857], [5.672, 4.197, 18.888], [7.097, 4.188, 17.445], [8.527, 5.938, 22.989], [9.68, 0.684, 22.559], [5.687, 0.69, 20.976], [1.841, 2.43, 21.464], [7.281, 2.055, 15.377], [5.716, 9.431, 22.923], [6.728, 2.463, 19.448], [7.093, 5.932, 21.461], [3.128, 2.486, 17.058], [8.208, 4.183, 21.181], [4.472, 7.794, 16.685], [3.278, 5.933, 22.987], [5.438, 7.614, 18.688], [7.095, 9.434, 21.459], [1.607, 2.359, 19.377], [9.574, 9.527, 19.192], [8.248, 9.398, 17.69], [6.902, 7.518, 17.206], [4.425, 7.677, 22.551], [1.84, 5.927, 21.463], [8.529, 9.433, 22.987], [3.051, 5.873, 16.408], [0.467, 5.935, 22.935], [7.093, 2.434, 21.466], [1.613, 9.404, 19.095], [2.602, 1.96, 14.964], [1.582, 4.72, 14.977], [1.99, 4.188, 17.466], [3.924, 4.002, 15.835], [7.254, 0.868, 17.64], [9.723, 2.522, 18.52], [1.871, 7.488, 17.225], [8.529, 2.432, 22.995], [5.716, 5.931, 22.927], [0.469, 2.43, 22.938], [2.957, 4.179, 21.178], [4.338, 2.65, 18.668], [2.859, 3.626, 14.384], [5.974, 8.074, 15.655], [3.268, 6.643, 14.552], [10.096, 3.036, 11.356], [4.444, 5.768, 18.206], [0.406, 0.947, 15.916], [10.057, 0.302, 12.815], [2.492, 0.336, 14.15], [1.716, 0.809, 17.191], [6.744, 9.64, 15.822], [6.835, 6.01, 19.312], [6.322, 0.802, 16.038], [4.751, 1.019, 16.849], [10.438, 4.18, 15.141], [9.603, 4.1, 13.674], [6.956, 7.985, 12.382], [9.38, 4.706, 16.481], [4.377, 9.456, 18.663]]}, "structure_after_r2SCAN": {"cell_angstrom": [10.5, 10.5, 28.0], "elements": "Si Si O O O O O Si O O Si O O O Si O O O Si O O Si Si O O O O Si O O O O Si O Si O Si O Si O O O O O Si O Si Si Si O O Si Si O O O O O O Si O O O O O Si O Si Si O Si O O O O Hf O Hf Hf Hf O O O O O O Hf Hf Hf O O O Hf Hf Hf O O O O O Hf O O O O Hf Hf O O Hf O Hf O O O Hf Hf O O O Hf Hf O O Hf O Hf Hf O Hf O Hf O O O O O O O O O O O O O Al Al O O O Al Hg Al O O O Al O Al O Hg O O", "tags": "0001110101000000110010010001101100011110110111111000000001011011000101102221221221121121121221121121222211112222121212121211112221221111111122221111111111111111111", "positions_angstrom": [[7.484, 8.54, 5.969], [7.099, 0.85, 5.958], [1.597, 6.34, 5.627], [3.889, 8.256, 12.412], [5.391, 4.724, 11.842], [8.649, 0.143, 11.221], [4.735, 9.194, 8.636], [3.574, 9.554, 11.467], [6.748, 2.186, 5.092], [7.599, 8.355, 10.306], [2.865, 2.581, 6.094], [6.34, 3.605, 7.202], [8.898, 7.745, 6.016], [1.711, 3.65, 5.658], [1.023, 4.974, 6.269], [5.766, 0.5, 6.858], [3.306, 3.335, 12.588], [7.872, 4.325, 11.672], [5.43, 6.338, 5.733], [4.28, 2.982, 5.454], [6.204, 2.358, 11.006], [6.027, 9.98, 8.108], [9.657, 0.68, 7.788], [2.628, 0.08, 12.261], [5.428, 6.012, 7.348], [2.886, 7.628, 7.584], [1.308, 4.886, 7.871], [3.825, 4.452, 11.557], [1.216, 6.524, 10.13], [9.919, 5.189, 6.077], [6.526, 0.425, 9.319], [9.912, 5.909, 11.84], [6.574, 5.019, 7.985], [10.076, 2.051, 8.583], [5.82, 3.424, 5.661], [1.614, 2.621, 9.903], [5.484, 1.043, 10.399], [5.046, 10.297, 11.36], [0.405, 7.111, 11.422], [6.456, 7.503, 5.303], [4.055, 1.468, 9.759], [10.039, 4.55, 9.443], [7.07, 8.876, 7.518], [10.128, 8.46, 10.971], [6.507, 3.958, 10.98], [6.519, 4.655, 9.524], [9.39, 4.385, 12.135], [2.936, 7.03, 12.908], [8.895, 9.329, 10.269], [3.097, 2.569, 7.694], [2.08, 8.963, 5.498], [1.762, 10.338, 6.328], [2.645, 7.499, 5.979], [8.332, 1.097, 6.978], [2.472, 10.2, 7.772], [7.482, 9.965, 5.158], [10.321, 6.966, 8.028], [2.809, 9.001, 10.111], [4.007, 6.961, 5.29], [0.485, 5.773, 8.926], [3.086, 5.834, 11.846], [2.395, 1.121, 5.574], [9.388, 9.944, 8.832], [3.693, 4.04, 9.98], [0.201, 0.15, 6.658], [9.241, 6.435, 6.906], [7.943, 5.784, 7.598], [0.057, 3.025, 9.8], [3.154, 8.936, 8.506], [1.38, 7.505, 12.662], [3.102, 2.685, 9.295], [5.884, 4.93, 5.005], [5.658, 4.06, 20.573], [5.66, 7.56, 20.566], [8.185, 0.566, 20.767], [0.384, 7.504, 18.453], [8.182, 7.564, 20.764], [4.401, 0.56, 22.15], [5.568, 0.693, 18.474], [9.651, 4.062, 22.162], [2.931, 7.557, 20.757], [3.15, 9.619, 15.054], [6.819, 9.19, 18.824], [0.41, 0.573, 20.569], [9.601, 0.162, 16.599], [0.694, -0.082, 14.197], [4.402, 4.058, 22.156], [8.364, 2.462, 16.562], [2.928, 9.132, 16.91], [5.691, 2.312, 22.53], [9.536, 5.746, 18.819], [0.407, 4.06, 20.579], [9.651, 7.563, 22.151], [8.271, 5.847, 17.349], [0.382, 4.083, 18.474], [3.252, 2.306, 22.585], [10.171, 2.388, 15.452], [9.417, 7.555, 16.955], [0.443, 9.314, 22.513], [6.338, 7.111, 13.905], [1.819, 9.31, 21.046], [0.409, 7.559, 20.568], [2.935, 0.563, 20.76], [3.252, 9.308, 22.571], [1.513, 5.835, 18.995], [0.217, 0.545, 18.499], [5.67, 4.066, 18.477], [7.134, 4.086, 17.036], [8.501, 5.818, 22.584], [9.654, 0.564, 22.154], [5.662, 0.57, 20.571], [1.815, 2.31, 21.059], [7.229, 1.916, 15.057], [5.69, 9.311, 22.518], [6.753, 2.355, 19.019], [7.067, 5.812, 21.055], [2.964, 2.349, 16.96], [8.182, 4.063, 20.776], [4.464, 7.714, 16.436], [3.252, 5.813, 22.582], [5.433, 7.522, 18.349], [7.07, 9.314, 21.054], [1.604, 2.255, 18.896], [9.531, 9.361, 18.784], [8.206, 9.245, 17.266], [6.889, 7.388, 16.844], [4.4, 7.557, 22.145], [1.815, 5.807, 21.058], [8.504, 9.313, 22.582], [3.019, 5.727, 16.204], [0.441, 5.815, 22.53], [7.067, 2.314, 21.061], [1.584, 9.272, 18.782], [2.432, 1.83, 14.81], [1.612, 4.608, 14.69], [1.883, 4.089, 17.146], [3.89, 3.818, 15.7], [7.203, 0.702, 17.264], [9.626, 2.318, 18.269], [1.839, 7.39, 16.896], [8.503, 2.312, 22.589], [5.691, 5.811, 22.522], [0.443, 2.31, 22.532], [2.931, 4.059, 20.773], [4.322, 2.509, 18.422], [2.88, 3.455, 14.232], [5.911, 7.928, 15.326], [3.301, 6.551, 14.402], [10.099, 3.07, 11.387], [4.416, 5.638, 17.889], [0.394, 0.842, 15.608], [9.926, 0.168, 12.685], [2.447, 0.229, 13.95], [1.649, 0.593, 16.904], [6.661, 9.506, 15.455], [6.802, 5.872, 18.926], [6.227, 0.667, 15.668], [4.685, 0.907, 16.548], [10.499, 4.08, 15.024], [9.451, 4.242, 13.711], [6.944, 7.767, 12.132], [9.671, 4.531, 16.56], [4.347, 9.364, 18.386]]}, "run_times": ["melt and quench of 2 cells with the learned potential PET-MAD, 64 runs (163 atoms): 2,232 to 5,127 s each on 4 vCPUs (AMD EPYC, Intel Xeon).", "r²SCAN relaxation, 123 runs (163 atoms): 96 to 1,731 s each on 16 vCPUs (AMD EPYC, Intel Xeon).", "HSE06 single point, 3 runs (163 atoms): 412 to 767 s each on 16 vCPUs (AMD EPYC, Intel Xeon)."]}